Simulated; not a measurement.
{"material": "amorphous Sc₄₉Zr₃₀Hf₂₁ oxide", "nominal_atomic_percent": {"Hf": 7.62, "O": 63.7, "Sc": 17.79, "Zr": 10.89}, "how_its_cells_were_made": "The learned potential PET-MAD-S 1.6 cooled 6 melts of about 101 atoms (starting temperature 3800 to 4400 K) at 83 to 860 K/ps, with its pressure corrected to DFT's, to 45% of their starting temperature, and then to 300 K in a few ps. VASP, in r²SCAN+rVV10 without spin, then relaxed each glass's atoms and volume at 0 K. Springs kept the hot anions from pairing. So fast a quench leaves more disorder than a real glass has, and the composition may really crystallise or unmix.", "cell": "Number 5 of 6. One cell's values scatter about the glass's.", "atoms_in_the_cell": {"Hf": 8, "O": 65, "Sc": 18, "Zr": 11}, "structure": {"method": "A learned potential's quench, last relaxed in r²SCAN+rVV10 by our DFT code.", "cubic_cell_side_angstrom": 10.874, "positions_angstrom": {"Hf": [[6.07, 3.34, 5.79], [4.48, 6.18, 2.28], [9.97, 4.63, 1.45], [9.36, 7.27, 7.77], [7.96, 7.81, 2.2], [2.09, 10.34, 7.02], [1.73, 5.37, 3.9], [5.83, 8.58, 4.5]], "O": [[8.26, 7.8, 4.19], [8.5, 3.44, 0.64], [9.18, 3.9, 3.23], [7.35, 8.27, 0.27], [8.7, 0.37, 8.53], [2.5, 5.85, 10.2], [4.47, 2.41, 9.34], [0.92, 4.3, 2.4], [2.6, 1.82, 2.87], [9.13, 5.58, 9.21], [3.91, 10.47, 0.95], [6.61, 10.04, 7.78], [4.1, 6.78, 8.12], [0.46, 6.96, 8.35], [1.83, 4.22, 5.64], [9.34, 1.76, 6.04], [6.32, 1.57, 6.82], [6.53, 4.6, 4.27], [6.52, 4.91, 9.73], [2.5, 8.92, 8.36], [1.55, 1.72, 6.88], [6.65, 9.45, 2.5], [7.5, 4.36, 6.84], [4.84, 0.72, 3.4], [6.26, 2.2, 1.63], [1.07, 9.1, 5.76], [0.18, 1.57, 2.13], [0.21, 3.75, 10.85], [7.33, 2.17, 4.26], [7.41, 7.57, 8.53], [10.8, 6.27, 0.58], [9.92, 2.98, 8.42], [9.75, 10.59, 4.05], [9.67, 0.26, 0.05], [4.02, 8.9, 3.49], [0.38, 2.61, 4.63], [1.53, 1.65, 10.12], [7.0, 2.37, 9.57], [4.35, 2.47, 5.01], [9.78, 8.58, 1.91], [4.61, 4.25, 6.86], [3.53, 4.59, 3.36], [5.05, 8.89, 9.53], [1.3, 9.65, 2.62], [2.87, 6.56, 5.36], [1.7, 8.45, 0.03], [9.59, 8.58, 9.46], [0.49, 7.13, 3.9], [4.56, 7.39, 0.7], [9.16, 9.03, 6.65], [5.53, 4.63, 1.57], [2.79, 0.18, 5.06], [8.2, 5.91, 1.53], [6.71, 10.4, 4.99], [1.75, 4.15, 8.22], [6.03, 7.01, 3.14], [6.65, 10.85, 10.55], [3.82, 0.57, 7.61], [0.56, 10.61, 8.28], [6.3, 7.25, 5.94], [8.54, 0.94, 2.23], [4.53, 9.2, 6.03], [2.53, 6.85, 2.6], [3.54, 3.11, 0.85], [9.45, 6.21, 6.13]], "Sc": [[7.69, 6.03, 5.22], [0.85, 7.69, 1.71], [8.16, 0.11, 6.61], [7.28, 3.91, 2.47], [10.47, 1.15, 9.27], [4.4, 2.87, 2.64], [7.6, 6.42, 10.28], [7.94, 1.5, 0.34], [10.08, 8.65, 4.88], [5.44, 3.46, 10.69], [5.52, 8.21, 7.61], [2.3, 8.22, 4.47], [2.69, 2.25, 8.62], [5.48, 9.32, 0.58], [0.08, 3.09, 6.64], [4.84, 0.38, 5.77], [0.67, 8.86, 9.29], [5.68, 0.91, 8.71]], "Zr": [[0.71, 5.37, 9.66], [3.09, 5.38, 7.03], [10.31, 10.61, 2.01], [7.84, 9.56, 9.4], [3.16, 10.6, 2.69], [3.39, 7.67, 9.85], [8.06, 3.86, 8.67], [9.5, 1.94, 4.02], [1.59, 2.65, 1.08], [2.33, 2.17, 4.92], [6.76, 0.54, 3.15]]}}, "density": {"method": "The volume that VASP's r²SCAN+rVV10 gave after the learned potential's quench.", "known_error": "It was 4% from the measured density (root mean square) in 45 oxide glasses and dense films.", "g_per_cm3": 5.53}, "thermal_conductivity": {"method": "Calculated by the harmonic theory of Allen and Feldman, in r²SCAN+rVV10 without spin, by our plane-wave PAW DFT code. That relaxed the cell's atoms again at its volume, to 0.003 eV/Å, and found its force constants by perturbation theory, at 500 eV and Γ. They were interpolated to 4×4×4 wavevectors, with the long-ranged forces of the Born charges. A mode's diffusivity sums its couplings to the others by the heat flux, and we gave that sum's delta function a Gaussian's standard deviation of 1.1 meV, which is four spacings of the lower half of the modes. The modes have Bose–Einstein statistics, and the structure is frozen at every temperature. Anharmonicity, the long free paths of sound waves, any electrons' heat and a film's interfaces are left out.", "known_error": "It usually reads low, and it failed its check on films. For about 55 bulk oxide glasses at room temperature, it gave a median 0.8 of the measured value, and 0.65 to 1.1 for eight in ten. About a quarter of those were measured as diffusivities, which we multiplied by our own heat capacities. For 19 oxide and nitride films the median was 0.8 too, but that range was 0.5 to 1.6, and it predicted the changes between one laboratory's films no better than assuming none. In–Zn and In–Ga–Zn oxides read 0.45 to 0.75, and no oxide of Hf or Zr could be checked. Other temperatures are nearly unchecked, and the cold values can be much lower still, as Si₃N₄'s was at 100 K.", "at_300_k_w_per_m_k": 0.976, "along_x_y_and_z_at_300_k_w_per_m_k": [1.03, 0.965, 0.932], "by_temperature_w_per_m_k": {"100 K": 0.461, "150 K": 0.661, "200 K": 0.805, "250 K": 0.906, "300 K": 0.976, "400 K": 1.06, "500 K": 1.11, "600 K": 1.14}}, "dielectric_response": {"method": "Perturbation theory in r²SCAN+rVV10 by our DFT code, on a shifted 2×2×2 mesh, with the ions' part from the harmonic modes at Γ. One soft mode can dominate that part in a cell.", "known_error": "These weren't themselves checked against measurements. In 356 oxide cells both constants were a median 2% above those of a method in VASP, whose static constant erred by about 25% against measured oxides. That one was 1.6 to 1.8 times too high for five of nine films with much La or Zr, and only 0.4 to 0.6 of the four highest measured constants, those of Nb₂O₅, SrTa₂O₆, LaLuO₃ and a bismuth borate.", "electronic_dielectric_constant": 4.39, "static_dielectric_constant": 21.7, "mean_born_charges_e": {"Hf": 4.94, "O": -2.52, "Sc": 3.82, "Zr": 5.04}}, "notes_on_the_results": {"remarks": ["1 of the 6 melts showed Bragg peaks at first, and ended amorphous only when cooled again, faster."]}, "run_times": ["r²SCAN+rVV10 relaxation, perturbation theory with a field and Allen–Feldman sums in our DFT code (102 atoms): 643 s on 16 vCPUs (AMD EPYC)."]}